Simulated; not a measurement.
{"formula": "CsPuMo2O8", "space_group": "P-3m1", "property": "magnetic ordering temperature, exchange couplings and magnons", "method": {"name": "r²SCAN+U (U = 1 eV on Pu and 2.7 eV on Mo) fit to collinear orders' energies, with a classical Monte Carlo", "program": "The DFT code and UppASD 6.0.2", "known_error": "Our tests had too few crystals with such spins to give its error."}, "notes": ["These values belong to the calculated collinear order, which may well not be the real one, and another order would have others.", "The couplings are from the energies of collinear orders, with the relaxed crystal held. 6 runs were made, in cells of up to 24 atoms. The k-meshes have 18 to 36 points. The order's distortion, which is averaged out of the structure, is left out of these runs too. It lowers the calculated order, so the model can understate that order's stability and its ordering temperature.", "The Curie–Weiss temperature is much rougher than an ordering temperature, and can have the wrong sign where couplings compete.", "With the same couplings, quantum spins S would have mean-field and Curie–Weiss temperatures (S + 1)/S times as large as these classical ones.", "With a U the couplings and magnons may still be too strong. Classical spins order too low, which can hide that in the temperature.", "The remaining notes are on the crystal's structure and ground state.", "With spin–orbit coupling a gap in r²SCAN+U is usually too narrow, so it needn't be nearer the real one than the gap without.", "r²SCAN+U can choose the wrong magnetic order, or give one to a crystal that really has none."], "caution": "Some of these results are doubtful; see the notes after them.", "values": {"curie_temperature_K": null}, "structure": {"cell": {"a": 6.049, "c": 8.363}, "sites": [["Cs", "1a", 0, 0, 0], ["Pu", "1b", 0, 0, 0.5], ["Mo", "2d", "1/3", "2/3", 0.2532], ["O", "2d", "1/3", "2/3", 0.0472], ["O", "6i", 0.1723, 0.8277, 0.3226]], "relaxed_in": "r²SCAN+U (U = 1 eV on Pu and 2.7 eV on Mo)", "starting_structure": "a calculated one from the Alexandria database"}, "ground_state": {"method": "r²SCAN+U", "program": "dft", "energy_above_hull_meV_per_atom": 37, "magnetic_order": "ferromagnetic", "kind_of_order_is_decided_in_this_method": false}, "notes_on_the_results": {"notes": ["Because of the f moments of Pu, none of the figures below is given as a value.", "They are fitted to E = −Σ J e·e over pairs of unit vectors, so a positive J favours parallel spins. There are 2 couplings, out to 8.4 Å, which take in those of longer bonds. The fit misses the energies by 0.00 meV per spin, where those energies span 1.0 meV per spin. The spins are Pu 5.0 μB, by the orders' net moments. Spin–orbit coupling is left out, and the functional describes the f moments of Pu badly, so what follows may be far from the truth.", "The chief couplings in meV, each with the first atom's number of such neighbours: Pu–Pu +0.26 (6 at 6.05 Å), 0.00 (2 at 8.36 Å).", "All of one atom's couplings add up to: Pu +1.57 meV.", "In the model this order is stable against every small turn, so no spiral, canting or other order lies lower.", "In a classical Monte Carlo (UppASD) it orders at 3.0 K, against 6.1 K in mean field. In one direction its order has next to no stiffness, since its layers or chains are hardly coupled or since couplings cancel, and a lone layer or chain of such spins never quite orders. So the Monte Carlo's figure is only an estimate: the temperature at which the order spreads across the finite sample that was simulated, or across one of its layers. Whether and where the real crystal orders would depend on its anisotropy and on quantum fluctuations, which are left out. The Curie–Weiss temperature is +6.1 K for these classical spins.", "Magnons, by UppASD's linear spin-wave theory without anisotropy: their band is 0.94 meV wide, and the stiffness D of ħω = Dq² is 1.0 meV Å², the geometric mean of three principal values that run from 0.03 to 5.7. That is an exchange stiffness A of 0.01 pJ/m.", "The remaining notes are on the crystal's structure and ground state.", "The ground state's moments on plutonium are the spins alone, without the orbital moments that spin–orbit coupling brings. The real moments on plutonium, and their order, may be quite different, or they may vanish.", "The magnetic order is undecided, since the lowest states are too close to rank with confidence.", "An order of the f orbitals strains the crystal by up to 0.3% and shifts atoms by up to 0.01 Å, which is averaged out in the structure that is given."]}, "run_times": {"this_property": ["r²SCAN+U single point, 2 runs (24 atoms, 24 k-points, spin-polarised): 43 to 57 s each on 16 vCPUs (Intel Xeon).", "r²SCAN+U single point, 4 runs (24 atoms, spin-polarised): from 3.5 min (18 k-points) to 5.9 min (36 k-points) on 4 vCPUs (Intel Xeon), summing to 19 min.", "UppASD, classical Heisenberg Monte Carlo temperature scan with the model's ground state and spin waves (1 spin and 4 couplings per cell, supercells of some thousands of spins): 25 s on 16 vCPUs (AMD EPYC).", "Together these used 1.8 vCPU-hours."]}}